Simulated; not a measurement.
{"formula": "La2Ag2Al3", "space_group": "C2/m", "property": "electric field gradients and quadrupole couplings", "method": {"name": "r²SCAN", "program": "dft", "known_error": "In our tests on 74 crystals, 83 quadrupole couplings of various elements lay typically 10% from the measured ones, and within 25% four times in five, though small ones can be far off."}, "notes": ["The gradients are for atoms at rest. Vzz is the tensor's principal value of largest size. A coupling is the size of eQVzz/h, for the isotope's tabulated quadrupole moment Q (Stone, IAEA, INDC(NDS)-0833, 2021). A site's number counts its element's sites in the structure's order."], "caution": "Some of these results are doubtful; see the notes after them.", "values": {"sites": {"La": {"Vzz_1e21_V_per_m2": 5.91, "asymmetry": 0.66, "isotope": "139La", "quadrupole_coupling_size_MHz": 29.4, "highest_NQR_line_MHz": 6.02}, "Ag": {"Vzz_1e21_V_per_m2": -3.45, "asymmetry": 0.14}, "Al1": {"Vzz_1e21_V_per_m2": 1.6, "asymmetry": 0.68, "Vzz_axis": "along b", "isotope": "27Al", "quadrupole_coupling_size_MHz": 5.67, "highest_NQR_line_MHz": 1.58}, "Al2": {"Vzz_1e21_V_per_m2": 1.09, "asymmetry": 0.91, "Vzz_axis": "at 78° to its shortest bond (to Al)", "isotope": "27Al", "quadrupole_coupling_size_MHz": 3.86, "highest_NQR_line_MHz": 1.04}}}, "structure": {"cell": {"a": 10.99, "b": 4.611, "c": 6.865, "beta": 114.16}, "sites": [["La", "4i", 0.3448, 0, 0.2179], ["Ag", "4i", 0.3545, 0, 0.7372], ["Al", "2a", 0, 0, 0], ["Al", "4i", 0.0941, 0, 0.4241]], "relaxed_in": "r²SCAN", "starting_structure": "a calculated one from the Alexandria database"}, "ground_state": {"method": "r²SCAN", "program": "dft", "energy_above_hull_meV_per_atom": 61, "magnetic_order": "none"}, "notes_on_the_results": {"notes": ["By Löwdin's projections, Al1's p orbital along the axis of Vzz holds 0.85 electrons, and the two across it 0.85 each on average; Al2's p orbital along the axis of Vzz holds 0.76 electrons, and the two across it 0.82 each on average. These counts move charge from anions to cations, so they compare only between sites with like neighbours, and to about 0.03 electron. In our tests an imbalance of under 0.2 electron followed the gradient poorly.", "At La and Ag, a coarser mesh of k-points may change the gradient by up to a quarter, or by 0.04 × 10²¹ V/m² where it is small.", "Where the asymmetry is near 1, Vzz's sign and axis say little."]}, "run_times": {"this_property": ["r²SCAN single point with electric field gradients, 2 runs (7 atoms): 6 s (1,280 k-points) and 16 s (2,700 k-points) on 16 vCPUs (AMD EPYC).", "r²SCAN single point (7 atoms, 525 k-points): 35 s on 4 vCPUs (Intel Xeon).", "Together these used 8.2 vCPU-minutes."]}}